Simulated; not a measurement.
{"step": "H2O* → OH* + H*", "face": "Co(0001)", "about": "Part of a network of reactions for the thermal atomic layer deposition of Co on itself. The slab was cut from the crystal at rev-vdW-DF2's lattice (a = 2.478, c = 4.003 Å), and is 6.0 Å thick, with its lowest 50% of atoms held. It's a magnet in rev-vdW-DF2, with up to 1.7 μB on an atom, and the learned potentials that proposed its structures take no spin. In rev-vdW-DF2's tests of this slab with Cl, CO and an adatom, a finer k-mesh than the energies' moved an energy of adsorption by up to 0.02 eV (1.2%), a wider cell (where the site was the same) by 0.01 eV (0.7%), and more held layers by 0.02 eV (0.9%), where the percentages are of those energies' mean size. r²SCAN+rVV10 makes the clean slab a stronger magnet than rev-vdW-DF2 does (1.80 μB an atom against 1.67), and can stand apart on it: counted from CH₄ and H₂, it puts a C atom 0.67 eV higher, against at most 0.13 on the pure metals without spin.", "method": "Plane-wave PAW DFT in our DFT code. rev-vdW-DF2 made the structures and vibrations, from starts that learned potentials proposed, and r²SCAN+rVV10, optB88-vdW and RPBE are single points on those structures. optB88-vdW is close kin to rev-vdW-DF2, so their agreement shows little, and RPBE has no dispersion, so it binds large fragments too weakly. A star marks what is adsorbed. Each fragment is alone in its cell on a clean face, where a film that grows is crowded and rough. Energies are electronic, with no zero-point energy unless they say so. The slab is Co64, with its lowest 32 atoms held, in a cell of 0.85 nm² by 22.5 Å, with a dipole correction. Its k-mesh is 2×2 shifted for structures and 3×3 shifted for energies, which are extrapolated from a Gaussian smearing of 0.2 eV. Each energy had a search for lower electronic states. rev-vdW-DF2's also tested for a magnet, and the other methods have spin only where it found one. Wavenumbers are with the slab held still, so by the reduced mass the stretch of a bond to one of its atoms is too low, by up to about half where that atom is much the lighter. Reactants and products are each at their lowest found, and apart, from runs that aren't among those timed here. Free molecules and solids were relaxed in rev-vdW-DF2 too, in cells and meshes of their own, and each method has one cutoff for them and the slab. Atoms count as bonded within 1.22 times the sum of their covalent radii plus 0.1 Å, and hollows of different stacking aren't told apart.", "search": "The learned potential PET-MAD began 18 scans and 40 guesses with the bonds half made, and refined the lowest, which it also tried at 24 other places. Another learned potential climbed from 32 copies of the lowest tops. DFT tried 4 of the lowest paths, and a lower one may exist. Moves between sites and conformers are taken to be faster than the step. One calculator jumped between all these structures, which is the likely cause of any warning on its trajectory's energy.", "known_errors": ["Against 15 barriers of small molecules on Ru, Rh, Ir and NiAl, derived from measurements (three are those of functionals that match molecular beams, one of them RPBE), the mean absolute error was 0.41 eV (46% of the mean size) in rev-vdW-DF2, 0.50 (55%) in r²SCAN+rVV10, 0.35 (39%) in optB88-vdW and 0.16 (18%) in RPBE. On average rev-vdW-DF2 put the 7 from the gas 0.56 eV (77%) too low, the 5 splittings on the surface 0.29 eV (31%) too low and the 3 recombinations 0.28 eV (22%) too high. In rev-vdW-DF2, 29 differences between them of over 0.2 eV (0.87 on average) were 58% off, and 86% had the right sign. So rev-vdW-DF2 missed our pass mark (0.2 eV and 25%, with differences under 50% off and 85% right in sign). RPBE met it. Trends between faces are barely tested. No measured case had a halogen, a precursor or a large ligand, or was on Mo or a silicide.", "A random 162 steps were searched again on PET-MAD alone, about three times as hard and from another seed. In rev-vdW-DF2 its top was over 0.1 eV lower (about 14% of a typical barrier) in 24, and that much higher in 11. Only 10 of the lower ones were converged saddles that lead to the products, and those were at most 0.5 eV lower.", "As a test of the program alone, VASP made r²SCAN+rVV10 single points on the same structures for 1099 steps of smaller fragments without spin. Its barriers differed from our DFT code's by a mean 0.004 eV (0.6% of their mean size), and by at most 0.03."], "outcome": "The top is a saddle that was converged on DFT's forces, with a negative curvature along its mode. DFT relaxations from its two sides gave the structures before and after it. Those could stop at 0.05 eV/Å, so either may be a shelf and no true minimum.", "top_above_the_reactants_eV": {"rev-vdW-DF2": 0.9, "r²SCAN+rVV10": 0.87, "optB88-vdW": 0.94, "RPBE": 1.08, "range": "0.21 eV, 22% of their mean size (0.07 eV without RPBE)"}, "top_above_the_free_molecule_eV": {"rev-vdW-DF2": 0.46, "r²SCAN+rVV10": 0.32, "optB88-vdW": 0.49, "RPBE": 1.03, "range": "0.71 eV, 123% of their mean size (0.17 eV without RPBE)", "signs": "agree"}, "reaction_energy_eV": {"rev-vdW-DF2": -0.68, "r²SCAN+rVV10": -0.96, "optB88-vdW": -0.66, "RPBE": -0.4, "range": "0.56 eV, 83% of their mean size (0.30 eV without RPBE)", "signs": "agree"}, "rates": {"about": "By transition-state theory, at kT/h over the highest in free energy of the top and the two sides, with no tunnelling, diffusion or count of equivalent paths. Where two fragments meet, a constant is per site, and is to be multiplied by both coverages. The adsorbate's atoms vibrate harmonically on a rigid slab, with imaginary modes and those under 50 cm⁻¹ raised to that, which understates the entropy of what is loosely bound.", "°C": [200, 300, 400], "forward": {"rev-vdW-DF2_zero_point_change_to_the_top_eV": -0.2, "rev-vdW-DF2_prefactor_over_the_top_at_300_°C_per_s": "1.6e+12", "log10_rate_constant_per_s": {"rev-vdW-DF2": [4.8, 6.1, 7.0], "r²SCAN+rVV10": [5.1, 6.3, 7.2], "optB88-vdW": [4.3, 5.7, 6.7], "RPBE": [2.8, 4.5, 5.7], "range": [2.3, 1.8, 1.5], "range_without_RPBE": [0.8, 0.6, 0.5]}}, "backward": {"rev-vdW-DF2_zero_point_change_to_the_top_eV": -0.1, "rev-vdW-DF2_prefactor_over_the_top_at_300_°C_per_s": "5.9e+13", "log10_rate_constant_per_s": {"rev-vdW-DF2": [-2.1, 0.7, 2.8], "r²SCAN+rVV10": [-4.8, -1.5, 0.9], "optB88-vdW": [-2.4, 0.5, 2.6], "RPBE": [-1.1, 1.6, 3.5], "range": [3.7, 3.1, 2.6], "range_without_RPBE": [2.7, 2.2, 1.9]}}, "from_the_gas": {"about": "Of an ideal gas that is trapped at every collision, and then either leaves or takes this step, on 15 sites a nm².", "collisions_per_site_and_s_at_10_Pa": [19000.0, 17000.0, 16000.0], "log10_chance_per_collision": {"rev-vdW-DF2": [-6.0, -5.3, -4.8], "r²SCAN+rVV10": [-4.5, -4.1, -3.8], "optB88-vdW": [-6.4, -5.6, -5.0], "RPBE": [-12.2, -10.4, -9.1], "range": [7.7, 6.3, 5.3], "range_without_RPBE": [1.9, 1.5, 1.2]}}}, "in_rev-vdW-DF2": {"apart": {"H2O*": "O to 1 Co", "H*": "H to 3 Co", "OH*": "O to 3 Co"}, "along_the_path": {"before": {"eV_against_the_top_on_the_structures_mesh": -0.88, "parting_O1–H3_Å": 0.98, "bonded": "O to 1 Co"}, "top": {"eV_against_the_top_on_the_structures_mesh": 0.0, "parting_O1–H3_Å": 1.33, "bonded": "O to 2 Co; H to 1 Co"}, "after": {"eV_against_the_top_on_the_structures_mesh": -1.45, "parting_O1–H3_Å": 2.73, "bonded": "O to 3 Co; H to 3 Co"}}, "at_the_top": {"bonds_to_the_slab_Å": {"O1–Co(s)": [2.14, 2.16], "H3–Co(s)": [1.8]}, "own_bonds_Å": {"O1–H2": 0.98}, "bader_charge_e": -0.37, "bader_charges_e": {"O1": -1.07, "H2": 0.56, "H3": 0.14}, "work_function_eV": {"clean": 5.21, "with_it": 4.8}, "d_band_centre_of_the_bonded_atoms_when_clean_eV": -1.39, "moment_of_the_cell_μB": {"clean": 106.89, "with_it": 106.67}, "largest_move_of_a_slab_atom_Å": 0.11, "wavenumbers_cm-1": "1299i 105 118 298 403 491 805 1126 3532", "structure_Å": "O1 0.00 0.00 1.75; H2 -0.29 0.58 2.49; H3 -0.97 -0.78 1.28; Co(s) -1.18 0.47 0.01; Co(s) 1.30 0.43 0.10"}}, "notes": ["No barrier was sought between the gas and its adsorbed state."], "run_times": ["a search for a fragment's poses with the learned potential PET-MAD (67 atoms): 119 s on 16 vCPUs (AMD EPYC).", "a search for a step's saddles with the learned potential PET-MAD (67 atoms): 1,930 s on 16 vCPUs (Intel Xeon).", "rev-vdW-DF2 search for a saddle and its ends in our DFT code, with the learned potential PET-MAD choosing the steps, 2 runs (67 atoms): 785 to 1,004 s each on 16 vCPUs (AMD EPYC).", "rev-vdW-DF2 relaxation of a slab in our DFT code (64 atoms): 82 s on 16 vCPUs (Intel Xeon).", "rev-vdW-DF2 single point on a slab in our DFT code, with a search for lower electronic states, 3 runs (64 to 67 atoms): 138 to 294 s each on 16 vCPUs (Intel Xeon).", "r²SCAN+rVV10 single point on a slab in our DFT code, with a search for lower electronic states, 2 runs (64 to 67 atoms): 241 to 257 s each on 16 vCPUs (AMD EPYC).", "optB88-vdW single point on a slab in our DFT code, with a search for lower electronic states, 2 runs (64 to 67 atoms): 196 to 277 s each on 16 vCPUs (AMD EPYC, Intel Xeon).", "RPBE single point on a slab in our DFT code, with a search for lower electronic states, 2 runs (64 to 67 atoms): 124 to 160 s each on 16 vCPUs (AMD EPYC, Intel Xeon).", "searches for saddles and their ends with a learned potential, and not DFT (67 atoms): 16 s on one shared H100.", "rev-vdW-DF2 force constants of an adsorbate by finite differences in our DFT code (67 atoms): 384 s on 16 vCPUs (AMD EPYC)."]}